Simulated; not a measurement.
{"material": "CoAl(110) on Mo₂C(101) (ζ-Fe₂N structure)", "family": "metal films on conducting carbides and nitrides", "design": {"metal": "CoAl(110)", "substrate": "Mo2C(101)"}, "interface": "CoAl(110) on Mo₂C(101) (ζ-Fe₂N structure)", "metal_structure": "caesium chloride", "model": "A clean film on a clean face, at 0 K. It is strained to a common cell with at least six of its atoms to a layer, and never to a smaller one or a multiple of that, even where the two lattices match, so it usually meets the face at many different sites. The work of adhesion is the work to part them, or twice the metal's surface energy if that is less. The contact angle follows from it by the Young–Dupré equation.", "method": "r²SCAN+rVV10 with PAW, in the DFT code. The learned potential PET-MAD searched for the face's reconstruction and the film's placing, and DFT relaxed the lowest that it found, with the ceramic's lower half held and the film's outer layers rigid. There is no dipole correction. The search had left different reconstructions on the slab's top and its underside, and the film was laid on each. The first is the top's, and the second is the underside's, copied to the top. The work is counted from the more stable interface, which is the first, to the lower of the two bare slabs and of the two free films. The structures, the distances and the work before the sides relax are that interface's. The ceramic's surface energy is that of a slab with the lower of those two reconstructions on both sides, by r²SCAN+rVV10, with its own PAW datasets and a smooth cutoff centred on 450 eV. The metal's surface energy is for the film's own strain, by r²SCAN+rVV10, with its own PAW datasets and a smooth cutoff centred on 510 eV. The crystal was strained in the plane as the film is, and its planes' spacing was relaxed. A slab of eight such planes, with one cell in the plane and so no room to reconstruct, was relaxed, and counted from that crystal. With no strain that method gives 2.66 J/m², against 2.67 at 450 eV in the DFT code. Each material's crystal and the ceramic's surface energy were calculated once beforehand, and aren't among this design's timed runs. The crystals are from the DFT code.", "check_against_measurements": {"summary": "The work of adhesion was compared with published wetting, mostly read at second hand (Samsonov 1980, Xiao 1996, Nicholas 1998, Frage 2002, and others). Nearly all is of liquid drops, whose works were divided by 0.78, the median ratio of the liquids' measured tensions to the calculated surface energies. Only six pairs on these crystals were scored, too few for a verdict. Changes between Ag, Cu, Co and Ni on TiN were 0.89 J/m² off, against 1.68 for predicting none. The one change of substrate was 2.7 J/m² off, against a single doubtful angle for Co on ZrN, so the least change is supported only for a change of metal. On TiN and TiC, Ag, Cu, Co and Sn came out 0.5 to 1.2 J/m² too high. Pairs that reacted in the laboratory or were disputed were left out, though some are allowed here, such as Co on TiC. The angle was not scored, and the height is unchecked. Those six are all on the rock salt structure. Two that were found later, Cu on Mo₂C and Ag on Ti₂SnC, were missed by 0.1 and 0.2 J/m². The second was calculated to wet fully, so its value is just twice silver's surface energy. The other structures are unchecked, as are films of Sb, Bi and compounds.", "properties": {"work of adhesion": {"bar": "missed, with an error in a change of 1.30 J/m² where at most 0.45 was allowed, on 4 independent changes where 8 were needed", "least_change_taken_as_resolved": "1.5 J/m²"}}}, "warnings": ["The film is perfectly ordered, and none of its elements is let gather at a face. Its contact angle is only formal."], "caution": "Some of these results are doubtful; see the notes after them.", "work_of_adhesion_J_per_m2": 3.5, "work_to_part_J_per_m2": 3.5, "work_to_part_before_sides_relax_J_per_m2": 4.26, "work_to_part_by_PET_MAD_J_per_m2": null, "given_back_as_sides_relax_J_per_m2": null, "contact_angle_degrees": 70, "metal_surface_energy_J_per_m2": 2.6, "ceramic_surface_energy_mean_of_both_faces_J_per_m2": 3.02, "first_layer_above_highest_ceramic_atom_angstrom": 1.81, "first_layer_to_nearest_ceramic_atom": {"Al–Mo": {"least_angstrom": 2.48, "mean_angstrom": 2.65, "film_atoms": 8, "film_atoms_near_the_least": 7, "near_means_within_angstrom": 0.35}, "Al–C": {"least_angstrom": 2.19, "mean_angstrom": 2.69, "film_atoms": 8, "film_atoms_near_the_least": 4, "near_means_within_angstrom": 0.35}, "Co–Mo": {"least_angstrom": 2.31, "mean_angstrom": 2.59, "film_atoms": 8, "film_atoms_near_the_least": 5, "near_means_within_angstrom": 0.35}, "Co–C": {"least_angstrom": 2.05, "mean_angstrom": 2.63, "film_atoms": 8, "film_atoms_near_the_least": 4, "near_means_within_angstrom": 0.35}}, "in_the_top_angstrom_of_a_cell_of_the_bare_face": "2 C and 4 Mo, for the reconstruction under the film", "area_angstrom2": 84.8, "film_principal_strains": [-0.0033, -0.0528], "angle_as_laid_between_film_shortest_in_plane_bond_and_face_shortest_repeat_degrees": 21.2, "k_mesh": [3, 3, 1], "crystals": ["Mo₂C is indexed in Pbcn, with a = 4.718 Å, b = 6.040 Å, c = 5.197 Å, as DFT relaxed it. It started from the Materials Project's entry mp-1552, which PET-MAD relaxed first.", "CoAl is indexed in Pm-3m, with a = 2.818 Å, as DFT relaxed it. It started from the Materials Project's entry mp-284, which PET-MAD relaxed first."], "structure_relaxed_by_PET_MAD": {"cell_angstrom": [[-7.02, 6.04, 0.0], [-7.02, -6.04, 0.0], [0.0, 0.0, 28.055]], "elements": ["Mo", "Mo", "Mo", "Mo", "C", "C", "C", "C", "Mo", "Mo", "Mo", "Mo", "Mo", "Mo", "Mo", "Mo", "C", "C", "C", "C", "Mo", "Mo", "Mo", "Mo", "Mo", "Mo", "Mo", "Mo", "C", "C", "C", "C", "Mo", "Mo", "Mo", "Mo", "Mo", "Mo", "Mo", "Mo", "C", "C", "C", "C", "Mo", "Mo", "Mo", "Mo", "Mo", "Mo", "Mo", "Mo", "C", "C", "C", "C", "Mo", "Mo", "Mo", "Mo", "Mo", "Mo", "Mo", "Mo", "C", "C", "C", "C", "Mo", "Mo", "Mo", "Mo", "Al", "Al", "Al", "Al", "Al", "Al", "Al", "Al", "Co", "Co", "Co", "Co", "Co", "Co", "Co", "Co", "Al", "Al", "Al", "Al", "Al", "Al", "Al", "Al", "Co", "Co", "Co", "Co", "Co", "Co", "Co", "Co", "Al", "Al", "Al", "Al", "Al", "Al", "Al", "Al", "Co", "Co", "Co", "Co", "Co", "Co", "Co", "Co", "Al", "Al", "Al", "Al", "Al", "Al", "Al", "Al", "Co", "Co", "Co", "Co", "Co", "Co", "Co", "Co"], "positions_angstrom": [[-6.094, 3.778, 5.5], [-6.094, -2.262, 5.5], [-6.236, 0.759, 5.655], [-6.236, -5.281, 5.655], [-1.283, 0.702, 5.688], [-8.303, 0.702, 5.688], [-4.729, 2.273, 5.515], [-4.729, -3.767, 5.515], [-3.352, 0.756, 6.053], [-10.371, 0.756, 6.053], [-10.419, -2.264, 6.266], [-3.399, -2.264, 6.266], [-8.244, -3.729, 7.119], [-8.244, 2.31, 7.119], [-8.212, -0.7, 7.238], [-1.192, -0.7, 7.238], [-11.745, -0.741, 5.513], [-4.725, -0.741, 5.513], [-6.771, 3.784, 7.381], [-6.771, -2.256, 7.381], [-12.323, -0.73, 7.677], [-5.303, -0.73, 7.677], [-5.309, 2.242, 7.677], [-5.309, -3.798, 7.677], [-10.127, -2.226, 8.815], [-3.107, -2.226, 8.815], [-3.076, 0.716, 8.804], [-10.096, 0.716, 8.804], [-5.149, 0.739, 9.147], [-12.168, 0.739, 9.147], [-8.659, -3.759, 9.147], [-8.659, 2.281, 9.147], [-7.227, -5.304, 9.407], [-7.227, 0.736, 9.407], [-7.194, -2.284, 9.443], [-7.194, 3.756, 9.443], [-4.979, 2.293, 10.588], [-4.998, -3.732, 10.551], [-11.994, -0.714, 10.642], [-4.975, -0.702, 10.638], [-7.072, -0.757, 10.887], [-7.071, 5.275, 10.89], [-10.582, -2.25, 10.954], [-3.563, -2.247, 10.913], [-9.149, -0.735, 11.179], [-2.122, -0.736, 11.178], [-9.144, -3.764, 11.18], [-9.137, 2.277, 11.177], [-6.953, 3.759, 12.384], [-7.013, -2.285, 12.349], [-6.922, 0.752, 12.362], [-6.922, -5.316, 12.371], [-1.965, 0.747, 12.689], [-8.989, 0.761, 12.679], [-5.44, 2.269, 12.577], [-5.474, -3.765, 12.531], [-4.044, 0.709, 12.961], [-11.072, 0.73, 12.91], [-10.982, -2.303, 13.039], [-3.954, -2.325, 12.968], [-8.882, -3.736, 14.079], [-8.849, 2.368, 14.042], [-8.864, -0.746, 14.103], [-1.816, -0.822, 14.083], [-10.865, -0.674, 14.593], [-3.803, -0.891, 14.582], [-7.486, -2.256, 14.669], [-7.376, 3.819, 14.686], [-12.897, -0.741, 14.38], [-5.843, -0.852, 14.38], [-6.055, 2.205, 14.542], [-5.984, -3.661, 14.507], [-10.741, 2.081, 16.259], [-14.261, 5.107, 16.573], [-15.112, 8.804, 16.55], [-11.569, 5.874, 16.512], [-12.446, 9.645, 16.632], [-8.966, 6.65, 16.401], [-16.886, 4.307, 16.427], [-13.394, 1.186, 16.664], [-15.998, 6.613, 16.529], [-12.496, 3.563, 16.652], [-13.329, 7.298, 16.652], [-9.89, 4.32, 16.357], [-10.715, 8.15, 16.532], [-7.296, 5.002, 16.464], [-15.03, 2.843, 16.458], [-18.589, 5.862, 16.471], [-17.299, 6.217, 18.519], [-13.796, 3.181, 18.573], [-14.694, 6.951, 18.57], [-11.152, 3.948, 18.528], [-12.021, 7.72, 18.57], [-8.555, 4.683, 18.514], [-9.398, 8.478, 18.51], [-5.905, 5.44, 18.558], [-9.429, 2.437, 18.539], [-12.911, 5.452, 18.612], [-13.808, 9.222, 18.568], [-10.269, 6.215, 18.526], [-11.142, 10.001, 18.564], [-7.68, 6.938, 18.564], [-15.56, 4.687, 18.552], [-12.024, 1.666, 18.564], [-10.725, 2.051, 20.563], [-14.235, 5.071, 20.563], [-15.112, 8.846, 20.563], [-11.602, 5.826, 20.563], [-12.48, 9.601, 20.563], [-8.97, 6.581, 20.563], [-16.867, 4.316, 20.563], [-13.357, 1.296, 20.563], [-15.99, 6.581, 20.563], [-12.48, 3.561, 20.563], [-13.357, 7.336, 20.563], [-9.847, 4.316, 20.563], [-10.725, 8.091, 20.563], [-7.215, 5.071, 20.563], [-15.112, 2.806, 20.563], [-18.622, 5.826, 20.563], [-17.306, 6.203, 22.555], [-13.796, 3.183, 22.555], [-14.673, 6.958, 22.555], [-11.164, 3.938, 22.555], [-12.041, 7.713, 22.555], [-8.531, 4.693, 22.555], [-9.409, 8.468, 22.555], [-5.899, 5.448, 22.555], [-9.409, 2.428, 22.555], [-12.918, 5.448, 22.555], [-13.796, 9.223, 22.555], [-10.286, 6.203, 22.555], [-11.164, 9.978, 22.555], [-7.654, 6.958, 22.555], [-15.551, 4.693, 22.555], [-12.041, 1.673, 22.555]]}, "structure_relaxed_by_DFT": {"cell_angstrom": [[-7.02, 6.04, 0.0], [-7.02, -6.04, 0.0], [0.0, 0.0, 28.055]], "elements": ["Mo", "Mo", "Mo", "Mo", "C", "C", "C", "C", "Mo", "Mo", "Mo", "Mo", "Mo", "Mo", "Mo", "Mo", "C", "C", "C", "C", "Mo", "Mo", "Mo", "Mo", "Mo", "Mo", "Mo", "Mo", "C", "C", "C", "C", "Mo", "Mo", "Mo", "Mo", "Mo", "Mo", "Mo", "Mo", "C", "C", "C", "C", "Mo", "Mo", "Mo", "Mo", "Mo", "Mo", "Mo", "Mo", "C", "C", "C", "C", "Mo", "Mo", "Mo", "Mo", "Mo", "Mo", "Mo", "Mo", "C", "C", "C", "C", "Mo", "Mo", "Mo", "Mo", "Al", "Al", "Al", "Al", "Al", "Al", "Al", "Al", "Co", "Co", "Co", "Co", "Co", "Co", "Co", "Co", "Al", "Al", "Al", "Al", "Al", "Al", "Al", "Al", "Co", "Co", "Co", "Co", "Co", "Co", "Co", "Co", "Al", "Al", "Al", "Al", "Al", "Al", "Al", "Al", "Co", "Co", "Co", "Co", "Co", "Co", "Co", "Co", "Al", "Al", "Al", "Al", "Al", "Al", "Al", "Al", "Co", "Co", "Co", "Co", "Co", "Co", "Co", "Co"], "positions_angstrom": [[-6.094, 3.778, 5.5], [-6.094, -2.262, 5.5], [-6.236, 0.759, 5.655], [-6.236, -5.281, 5.655], [-1.283, 0.702, 5.688], [-8.303, 0.702, 5.688], [-4.729, 2.273, 5.515], [-4.729, -3.767, 5.515], [-3.352, 0.756, 6.053], [-10.371, 0.756, 6.053], [-10.419, -2.264, 6.266], [-3.399, -2.264, 6.266], [-8.244, -3.729, 7.119], [-8.244, 2.31, 7.119], [-8.212, -0.7, 7.238], [-1.192, -0.7, 7.238], [-11.745, -0.741, 5.513], [-4.725, -0.741, 5.513], [-6.771, 3.784, 7.381], [-6.771, -2.256, 7.381], [-12.323, -0.73, 7.677], [-5.303, -0.73, 7.677], [-5.309, 2.242, 7.677], [-5.309, -3.798, 7.677], [-10.127, -2.226, 8.815], [-3.107, -2.226, 8.815], [-3.076, 0.716, 8.804], [-10.096, 0.716, 8.804], [-5.149, 0.739, 9.147], [-12.168, 0.739, 9.147], [-8.659, -3.759, 9.147], [-8.659, 2.281, 9.147], [-7.227, -5.304, 9.407], [-7.227, 0.736, 9.407], [-7.194, -2.284, 9.443], [-7.194, 3.756, 9.443], [-4.997, 2.316, 10.568], [-5.002, -3.717, 10.549], [-11.997, -0.717, 10.637], [-4.979, -0.703, 10.639], [-7.069, -0.757, 10.887], [-7.066, 5.28, 10.892], [-10.577, -2.256, 10.965], [-3.564, -2.252, 10.932], [-9.153, -0.732, 11.141], [-2.131, -0.733, 11.146], [-9.14, -3.776, 11.17], [-9.136, 2.264, 11.165], [-6.986, 3.753, 12.369], [-7.023, -2.295, 12.338], [-6.934, 0.756, 12.338], [-6.935, -5.321, 12.367], [-1.989, 0.733, 12.652], [-9.003, 0.739, 12.652], [-5.469, 2.273, 12.545], [-5.494, -3.767, 12.526], [-4.062, 0.703, 12.931], [-11.084, 0.716, 12.871], [-10.992, -2.332, 13.044], [-3.952, -2.355, 12.992], [-8.906, -3.732, 14.047], [-8.858, 2.361, 13.997], [-8.854, -0.711, 14.102], [-1.808, -0.789, 14.063], [-10.865, -0.662, 14.561], [-3.793, -0.853, 14.574], [-7.469, -2.251, 14.624], [-7.396, 3.798, 14.657], [-12.913, -0.754, 14.355], [-5.842, -0.82, 14.325], [-6.029, 2.224, 14.53], [-6.002, -3.679, 14.505], [-10.758, 2.092, 16.238], [-14.264, 5.121, 16.541], [-15.126, 8.817, 16.52], [-11.603, 5.872, 16.5], [-12.46, 9.66, 16.629], [-8.977, 6.658, 16.347], [-16.913, 4.324, 16.4], [-13.431, 1.198, 16.658], [-16.001, 6.627, 16.468], [-12.502, 3.577, 16.622], [-13.345, 7.322, 16.613], [-9.918, 4.32, 16.316], [-10.741, 8.154, 16.416], [-7.317, 5.0, 16.406], [-15.05, 2.869, 16.39], [-18.619, 5.893, 16.403], [-17.318, 6.233, 18.473], [-13.82, 3.192, 18.539], [-14.71, 6.962, 18.542], [-11.167, 3.962, 18.504], [-12.025, 7.733, 18.536], [-8.565, 4.695, 18.475], [-9.424, 8.49, 18.452], [-5.928, 5.455, 18.532], [-9.445, 2.447, 18.494], [-12.931, 5.462, 18.567], [-13.821, 9.223, 18.536], [-10.284, 6.223, 18.478], [-11.158, 10.023, 18.53], [-7.707, 6.952, 18.539], [-15.58, 4.704, 18.508], [-12.042, 1.681, 18.524], [-10.741, 2.062, 20.537], [-14.251, 5.082, 20.537], [-15.128, 8.856, 20.537], [-11.618, 5.836, 20.537], [-12.496, 9.612, 20.537], [-8.986, 6.592, 20.537], [-16.883, 4.326, 20.537], [-13.373, 1.306, 20.537], [-16.006, 6.592, 20.537], [-12.496, 3.572, 20.537], [-13.373, 7.346, 20.537], [-9.864, 4.326, 20.537], [-10.741, 8.101, 20.537], [-7.231, 5.082, 20.537], [-15.128, 2.816, 20.537], [-18.638, 5.836, 20.537], [-17.322, 6.214, 22.53], [-13.812, 3.194, 22.53], [-14.69, 6.969, 22.53], [-11.18, 3.949, 22.53], [-12.057, 7.724, 22.53], [-8.547, 4.704, 22.53], [-9.425, 8.479, 22.53], [-5.915, 5.459, 22.53], [-9.425, 2.439, 22.53], [-12.935, 5.459, 22.53], [-13.812, 9.234, 22.53], [-10.302, 6.214, 22.53], [-11.18, 9.989, 22.53], [-7.67, 6.969, 22.53], [-15.567, 4.704, 22.53], [-12.057, 1.684, 22.53]]}, "notes_on_the_results": {"warnings": ["The film lies on a reconstruction that, when bare, is 0.17 J/m² above the other. The work to part assumes that the face has time to rebuild as it's bared, and would be 3.66 J/m² if it hadn't. A film that is laid cold may stay on the lower reconstruction, where it takes 3.19 J/m² to part.", "The face's reconstructions come from short searches, so the film or the bare face may prefer yet another.", "To fit the cell, the film's area is reduced by over 5%. The metal's surface energy is that strained film's. The comparison with measurements used unstrained ones, so it doesn't test this one.", "The work to part, the contact angle and any cap on the work of adhesion are the strained film's too. A thick film or a drop would shed the strain, and its values would need a less strained cell."], "why_null": "work_to_part_by_PET_MAD_J_per_m2 and given_back_as_sides_relax_J_per_m2 weren't calculated for the slabs that give the work to part."}, "run_times": ["search of a film's placings with PET-MAD (136 atoms): 102 s on 16 vCPUs (AMD EPYC).", "r²SCAN+rVV10 relaxation of a slab, 5 runs (64 to 136 atoms): 56 to 612 s each on 16 vCPUs (AMD EPYC, Intel Xeon).", "r²SCAN+rVV10 single point of a bare slab, 2 runs (72 atoms): 34 to 52 s each on 16 vCPUs (AMD EPYC).", "r²SCAN+rVV10 single point of a bare film in the DFT code, 2 runs (64 atoms): 44 to 81 s each on 16 vCPUs (AMD EPYC, Intel Xeon).", "r²SCAN+rVV10 single point of a joined cell, 2 runs (136 atoms): 99 to 195 s each on 16 vCPUs (AMD EPYC, Intel Xeon).", "search of a film's placings with PET-MAD (136 atoms): 84 s on 16 vCPUs (AMD EPYC).", "r²SCAN+rVV10 relaxation of a joined cell (136 atoms): 400 s on 16 vCPUs (Intel Xeon).", "r²SCAN+rVV10 relaxation of a bare slab, 2 runs (72 atoms): 190 to 735 s each on 16 vCPUs (Intel Xeon).", "r²SCAN+rVV10 relaxation of a bare film in the DFT code, 2 runs (64 atoms): 155 to 304 s each on 16 vCPUs (AMD EPYC, Intel Xeon).", "r²SCAN+rVV10 relaxation of a metal's crystal and slab, 2 runs (16 atoms): 21 to 94 s each on 16 vCPUs (AMD EPYC, Intel Xeon)."]}